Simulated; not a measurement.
{"material": "amorphous Hf₀.₈Ti₀.₂O₁.₄₅N₀.₃₆ on Ge", "family": "amorphous insulators on silicon, germanium and other cubic channels", "design": {"channel": "Ge", "host": "Hf", "guest": "Ti", "share": 0.2, "nitrogen": 0.2}, "what": "one cell of amorphous Hf₀.₈Ti₀.₂O₁.₄₅N₀.₃₆", "formula": "Hf28Ti7N12O52", "method": "Quenched from the melt with the learned potential PET-MAD, which also gave the vibrations, and relaxed with its cell in r²SCAN (our DFT code). The gap with vibrations is from one snapshot, so its difference from the gap at rest is noisy. A gap is at Γ. It passes over one filled level for every 20 anions, and up to as many empty ones that are spread over fewer than ten atoms. The optical permittivity is from r²SCAN in VASP.", "check_against_measurements": {"summary": "This method failed its check, against internal photoemission from one group on 12 channels and photoemission from seven groups on silicon. Between channels, a change in the insulator's conduction edge over the channel's valence edge was 0.68 eV off (root mean square), where 0.5 was allowed and predicting no change gives 0.70. A change of insulator was 0.69 eV off for electrons, against 0.64, and 0.87 for holes, against 0.92. Without silica, both were about twice as far off as predicting no change. Against internal photoemission, the conduction edges of insulators other than silica lay 0.5 eV too low on silicon, on average, and 0.5 eV too high on germanium. Barriers for holes were 0.7 eV too high on average, and Al₂O₃'s and HfO₂'s on silicon 0.9 to 2.3 eV too high. Nine of the alloy channels weren't compared, SiGe among them. The channel's gap, which the barrier for electrons subtracts, is unchecked, as are the density, the permittivity and the bonds.", "properties": {}}, "caveats": ["By our own rule, a cell is partly crystallised if its cations' strongest Bragg peak is over half a perfect crystal's. Glassy ones have 0.15 to 0.4 of it, and some lie between.", "The hybrid's gaps of these glasses can miss those of real films by about 2 eV either way. Silica's is 9.9 eV against a measured 8.9 (Afanas'ev and Stesmans, 2000)."], "quench_ps": 13.8, "partly_crystallised": false, "density_g_cm3": 8.051, "optical_permittivity_zz": 4.798, "gap_ev": {"r2scan": 3.333, "hse06": 4.319, "dielectric_dependent_pbe0": 4.72, "dielectric_dependent_pbe0_with_vibrations": 4.536}, "cations": {"Hf": {"anions_around": 6.071, "median_bond_angstrom": 2.105}, "Ti": {"anions_around": 5.0, "median_bond_angstrom": 1.935}}, "largest_force_left_ev_angstrom": 0.034, "structure_from_learned_potential": {"lattice_angstrom": [[10.92, 0.0, 0.0], [0.0, 10.92, 0.0], [0.0, 0.0, 10.92]], "sites_fractional": [["O", 0.2106, 0.2633, 0.7092], ["Hf", 0.5327, 0.0408, 0.143], ["Hf", 0.5075, 0.1218, 0.7949], ["Hf", 0.6766, 0.5366, 0.4211], ["O", 0.788, 0.8952, 0.7245], ["O", 0.5723, 0.035, 0.9631], ["O", 0.3879, 0.8222, 0.4122], ["Hf", 0.2619, 0.1067, 0.3897], ["Hf", 0.1607, 0.5907, 0.684], ["Ti", 0.4947, 0.929, 0.5072], ["O", 0.9173, 0.4443, 0.0225], ["N", 0.7032, 0.1268, 0.7745], ["Hf", 0.5743, 0.6396, 0.9231], ["Hf", 0.419, 0.3796, 0.2312], ["O", 0.0094, 0.4912, 0.7658], ["O", 0.0991, 0.4537, 0.565], ["O", 0.5006, 0.2968, 0.6737], ["O", 0.6006, 0.4116, 0.2512], ["Hf", 0.7564, 0.4337, 0.1395], ["N", 0.3808, 0.3125, 0.4013], ["Hf", 0.2146, 0.0716, 0.724], ["Hf", 0.7628, 0.9838, 0.3514], ["O", 0.0858, 0.9424, 0.0602], ["O", 0.4957, 0.0784, 0.6085], ["N", 0.1348, 0.4339, 0.3011], ["O", 0.728, 0.5748, 0.0152], ["O", 0.9672, 0.2327, 0.8397], ["Ti", 0.2213, 0.6509, 0.9718], ["O", 0.1958, 0.1327, 0.9072], ["Hf", 0.2989, 0.1806, 0.0498], ["N", 0.8414, 0.0718, 0.9792], ["O", 0.6893, 0.0994, 0.2205], ["Hf", 0.8707, 0.5455, 0.8758], ["O", 0.5815, 0.806, 0.8425], ["O", 0.2247, 0.125, 0.2139], ["N", 0.5811, 0.5799, 0.5885], ["O", 0.7032, 0.1211, 0.4803], ["Hf", 0.7175, 0.7377, 0.1713], ["O", 0.283, 0.7358, 0.6343], ["O", 0.3917, 0.6883, 0.9247], ["N", 0.3647, 0.9949, 0.7948], ["O", 0.9116, 0.0616, 0.2876], ["Hf", 0.4208, 0.6513, 0.5275], ["O", 0.8865, 0.3369, 0.2267], ["O", 0.7817, 0.3858, 0.7943], ["O", 0.7636, 0.8275, 0.0276], ["Hf", 0.0684, 0.3884, 0.1295], ["O", 0.7294, 0.2794, 0.0329], ["O", 0.2393, 0.5111, 0.8475], ["Hf", 0.4315, 0.7301, 0.2355], ["O", 0.711, 0.6103, 0.7809], ["N", 0.261, 0.766, 0.1576], ["Ti", 0.7979, 0.2262, 0.8829], ["N", 0.1693, 0.7485, 0.8369], ["O", 0.1827, 0.94, 0.3373], ["O", 0.408, 0.2449, 0.8901], ["O", 0.1534, 0.2304, 0.4683], ["N", 0.7971, 0.6609, 0.5129], ["O", 0.8196, 0.8157, 0.3033], ["Hf", 0.354, 0.3886, 0.778], ["N", 0.0462, 0.7509, 0.6039], ["O", 0.7736, 0.5796, 0.2595], ["O", 0.9286, 0.1968, 0.6041], ["O", 0.237, 0.9922, 0.5553], ["O", 0.462, 0.2136, 0.1426], ["Hf", 0.6769, 0.746, 0.6438], ["Hf", 0.8101, 0.065, 0.6183], ["Hf", 0.1695, 0.618, 0.2533], ["Ti", 0.9148, 0.7668, 0.4592], ["N", 0.4921, 0.8055, 0.629], ["Hf", 0.0319, 0.3199, 0.6828], ["Ti", 0.2102, 0.9317, 0.1652], ["O", 0.5495, 0.6762, 0.1065], ["Hf", 0.5358, 0.2232, 0.4928], ["O", 0.651, 0.8859, 0.4869], ["Hf", 0.6341, 0.4387, 0.6941], ["O", 0.5339, 0.6394, 0.3672], ["Hf", 0.7245, 0.9439, 0.8961], ["O", 0.0322, 0.2063, 0.0825], ["O", 0.5102, 0.4821, 0.8347], ["Hf", 0.8586, 0.1669, 0.1566], ["N", 0.1167, 0.5686, 0.0765], ["O", 0.261, 0.3494, 0.0981], ["O", 0.2551, 0.6338, 0.4275], ["O", 0.0533, 0.7309, 0.3572], ["O", 0.4522, 0.0705, 0.3831], ["O", 0.6626, 0.3692, 0.5119], ["Ti", 0.0242, 0.8115, 0.7665], ["O", 0.8844, 0.9355, 0.5018], ["O", 0.3597, 0.9907, 0.0917], ["O", 0.3593, 0.5546, 0.2209], ["Hf", 0.0265, 0.0744, 0.9488], ["Hf", 0.1884, 0.8108, 0.476], ["Hf", 0.3769, 0.8128, 0.7843], ["O", 0.3269, 0.499, 0.6225], ["O", 0.9221, 0.7193, 0.8563], ["O", 0.0528, 0.9877, 0.7737], ["O", 0.5802, 0.8731, 0.2262], ["Ti", 0.2073, 0.3865, 0.4437]]}, "structure_after_r2scan": {"lattice_angstrom": [[11.099, -0.083, -0.096], [-0.083, 10.834, -0.02], [-0.096, -0.02, 10.864]], "sites_fractional": [["O", 0.2073, 0.2626, 0.7079], ["Hf", 0.5333, 0.0429, 0.1444], ["Hf", 0.5071, 0.1241, 0.7951], ["Hf", 0.6714, 0.5345, 0.4201], ["O", 0.78, 0.8976, 0.7255], ["O", 0.5726, 0.0381, 0.9639], ["O", 0.3892, 0.8205, 0.4097], ["Hf", 0.2657, 0.1063, 0.3871], ["Hf", 0.1612, 0.5894, 0.6831], ["Ti", 0.4969, 0.9274, 0.5054], ["O", 0.9163, 0.4505, 0.0271], ["N", 0.7021, 0.1293, 0.7741], ["Hf", 0.5747, 0.6411, 0.923], ["Hf", 0.418, 0.38, 0.2324], ["O", 0.0087, 0.4964, 0.7672], ["O", 0.1004, 0.4498, 0.567], ["O", 0.4998, 0.297, 0.6726], ["O", 0.5988, 0.4113, 0.2528], ["Hf", 0.758, 0.4331, 0.1406], ["N", 0.3798, 0.3093, 0.4013], ["Hf", 0.2118, 0.072, 0.7261], ["Hf", 0.759, 0.9808, 0.3504], ["O", 0.0871, 0.9398, 0.0576], ["O", 0.4982, 0.0772, 0.6073], ["N", 0.1331, 0.4357, 0.3017], ["O", 0.7278, 0.5758, 0.0169], ["O", 0.9678, 0.2363, 0.8458], ["Ti", 0.2264, 0.6528, 0.9761], ["O", 0.1919, 0.1347, 0.9086], ["Hf", 0.304, 0.1797, 0.0466], ["N", 0.8417, 0.0722, 0.9791], ["O", 0.6897, 0.1024, 0.2211], ["Hf", 0.8699, 0.5482, 0.8766], ["O", 0.5768, 0.8091, 0.8443], ["O", 0.2295, 0.1203, 0.2094], ["N", 0.5804, 0.5795, 0.5869], ["O", 0.702, 0.1185, 0.4814], ["Hf", 0.7174, 0.7359, 0.1702], ["O", 0.2848, 0.7357, 0.6358], ["O", 0.3943, 0.6854, 0.9235], ["N", 0.3632, 0.998, 0.7947], ["O", 0.9076, 0.0575, 0.2887], ["Hf", 0.4195, 0.6508, 0.527], ["O", 0.8859, 0.3374, 0.2285], ["O", 0.7843, 0.3892, 0.7918], ["O", 0.7601, 0.8267, 0.0259], ["Hf", 0.0687, 0.3865, 0.1299], ["O", 0.7288, 0.2806, 0.0305], ["O", 0.2415, 0.5097, 0.8433], ["Hf", 0.4335, 0.73, 0.2334], ["O", 0.7104, 0.6136, 0.7826], ["N", 0.2637, 0.7623, 0.1498], ["Ti", 0.7982, 0.227, 0.8835], ["N", 0.1729, 0.7499, 0.8394], ["O", 0.1881, 0.9361, 0.3338], ["O", 0.4068, 0.2455, 0.8883], ["O", 0.1535, 0.2275, 0.4573], ["N", 0.7951, 0.662, 0.5123], ["O", 0.8207, 0.8148, 0.3026], ["Hf", 0.3546, 0.3896, 0.7742], ["N", 0.049, 0.751, 0.6049], ["O", 0.7704, 0.5789, 0.2624], ["O", 0.9284, 0.1991, 0.6057], ["O", 0.2362, 0.9952, 0.5541], ["O", 0.4647, 0.2161, 0.141], ["Hf", 0.6768, 0.7477, 0.6415], ["Hf", 0.8097, 0.0662, 0.6192], ["Hf", 0.1688, 0.6207, 0.2542], ["Ti", 0.9144, 0.7656, 0.4594], ["N", 0.4932, 0.806, 0.6293], ["Hf", 0.0301, 0.3218, 0.6899], ["Ti", 0.2123, 0.9299, 0.1615], ["O", 0.5492, 0.6743, 0.1066], ["Hf", 0.5374, 0.2217, 0.4923], ["O", 0.6491, 0.881, 0.484], ["Hf", 0.6336, 0.4395, 0.6955], ["O", 0.5301, 0.6371, 0.3669], ["Hf", 0.7211, 0.9461, 0.8966], ["O", 0.0294, 0.2036, 0.0881], ["O", 0.5108, 0.4823, 0.8339], ["Hf", 0.8577, 0.1657, 0.1595], ["N", 0.1221, 0.5651, 0.0751], ["O", 0.261, 0.3454, 0.1016], ["O", 0.2516, 0.6355, 0.4295], ["O", 0.0532, 0.7315, 0.3569], ["O", 0.4551, 0.0695, 0.3786], ["O", 0.6627, 0.3677, 0.5144], ["Ti", 0.0296, 0.8107, 0.7695], ["O", 0.8789, 0.9335, 0.5046], ["O", 0.3632, 0.9885, 0.091], ["O", 0.3568, 0.5554, 0.2235], ["Hf", 0.0248, 0.0755, 0.9514], ["Hf", 0.1881, 0.8123, 0.4784], ["Hf", 0.3813, 0.8148, 0.7854], ["O", 0.3262, 0.4969, 0.618], ["O", 0.9234, 0.7231, 0.8566], ["O", 0.0511, 0.9881, 0.7736], ["O", 0.5861, 0.8739, 0.2269], ["Ti", 0.2068, 0.3841, 0.4439]]}, "run_times": ["r²SCAN and HSE06 on the channel's crystal in our DFT code (8 atoms): 44 s on 16 vCPUs (Intel Xeon).", "melt, quench and vibrations of the glass with PET-MAD, 6 runs (99 atoms): 696 to 803 s each on 4 vCPUs (Intel Xeon).", "r²SCAN relaxation of the glass in our DFT code, 6 runs (99 atoms): 232 to 465 s each on 16 vCPUs (AMD EPYC, Intel Xeon).", "levels of the glass in our DFT code, once with HSE06 and twice with dielectric-dependent PBE0, 6 runs (99 atoms): 440 to 989 s each on 16 vCPUs (AMD EPYC, Intel Xeon).", "melt and quench of the insulator on the channel with PET-MAD, 10 runs (229 atoms): 404 to 2,013 s each on 16 vCPUs (AMD EPYC, Intel Xeon).", "r²SCAN relaxation of the stack in our DFT code, 10 runs (229 atoms): 400 to 753 s each on 16 vCPUs (AMD EPYC, Intel Xeon)."]}